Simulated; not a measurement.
{"formula": "Rb2PbP2O7", "space_group": "C2/c", "property": "Bader charges", "method": {"name": "r²SCAN, with Bader's analysis of the density", "program": "our DFT code", "known_error": "In our tests on over 100 crystals, our DFT code's and VASP's mean charges of an element differed by 0.01 e in the median, and by about 0.3 e at most, in perchlorates, where our DFT code's match a calculation with all the electrons."}, "notes": ["Sites are numbered by element in the order of the structure's list, and are given only where an element's atoms differ by 0.05 e or more.", "A Bader charge is not an oxidation state: in a salt it's usually smaller, and in an alloy it also counts how the atoms share the space.", "Our own script averages the atoms' charges, and gives any maximum of the density on a bond between two like atoms of a non-metal or metalloid to those atoms.", "The values leave out spin–orbit coupling.", "The remaining notes are on the crystal's structure and ground state.", "The gap in r²SCAN is typically 20 to 30% too narrow, by our tests.", "With spin–orbit coupling a gap in r²SCAN is usually too narrow, so it needn't be nearer the real one than the gap without."], "caution": "The crystal's structure or ground state is in some doubt; see the notes after the results.", "structure": {"cell": {"a": 10.297, "b": 5.925, "c": 13.538, "beta": 107.43}, "sites": [["Rb", "8f", 0.1491, 0.2154, 0.6653], ["Pb", "4c", 0.25, 0.25, 0], ["P", "8f", 0.0239, 0.2762, 0.3633], ["O", "4e", 0, 0.1554, 0.25], ["O", "8f", 0.0987, 0.5029, 0.8615], ["O", "8f", 0.1054, 0.1013, 0.438], ["O", "8f", 0.1199, 0.3108, 0.1293]], "relaxed_in": "r²SCAN", "starting_structure": "a calculated one from the Open Quantum Materials Database"}, "values": {"mean_charges_e": {"Rb": 0.89, "Pb": 1.56, "P": 3.84, "O": -1.57}, "charges_of_unlike_sites_e": {"O1": -1.62, "O2": -1.56, "O3": -1.56, "O4": -1.57}, "mean_basin_volumes_Å3": {"Rb": 25.4, "Pb": 22.3, "P": 3.0, "O": 16.9}}, "ground_state": {"method": "r²SCAN", "program": "our DFT code", "energy_above_hull_meV_per_atom": 8, "magnetic_order": "none"}, "notes_on_the_results": {"notes": ["The remaining notes are on the crystal's structure and ground state.", "The crystal lies 8 meV per atom above another structure of this formula, one built by analogy with a form of Na₂PbP₂O₇, in space group P-1."]}, "run_times": {"this_property": ["Our DFT code, r²SCAN single point with Bader charges (24 atoms, 120 k-points): 23 s on 16 vCPUs (Intel Xeon)."]}}